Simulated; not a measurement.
{"formula": "V2Ru5Si", "space_group": "Pbam", "property": "plasma frequency and Fermi velocity", "method": {"name": "r²SCAN", "program": "The DFT code and BoltzTraP2 26.3.1", "known_error": "In our tests on 28 metals, its plasma frequencies missed the measured ones by 13% in the median and were mostly too high, most of all in the magnets Fe and FeSn, at 1.7 and 2.6 times the measured."}, "notes": ["BoltzTraP2 interpolated the bands from 180 irreducible k-points. The sums over the Fermi surface are at 300 K, without spin–orbit coupling. The plasma frequency is Drude's, unscreened. All electrons are taken to have one mean free path λ, which isn't calculated. Correlations that make electrons heavier are left out."], "values": {"plasma_frequency_eV": 2.84, "rms_fermi_velocity_1e5_m_per_s": 2.78, "resistivity_times_mean_free_path_1e-16_ohm_m2": 18.1, "lowest_plasma_frequency_eV": 2.33, "highest_plasma_frequency_eV": 3.27, "resistivity_times_mean_free_path_along_best_axis_1e-16_ohm_m2": 13.3, "resistivity_times_mean_free_path_along_worst_axis_1e-16_ohm_m2": 28.9}, "structure": {"cell": {"a": 5.2, "b": 10.006, "c": 4.042}, "sites": [["V", "4g", 0.1498, 0.138, 0], ["Ru", "2b", 0, 0, 0.5], ["Ru", "4g", 0.1732, 0.3904, 0], ["Ru", "4h", 0.1238, 0.7339, 0.5], ["Si", "2d", 0, 0.5, 0.5]], "relaxed_in": "r²SCAN", "starting_structure": "a calculated one from the Alexandria database"}, "ground_state": {"method": "r²SCAN", "program": "dft", "energy_above_hull_meV_per_atom": 0, "magnetic_order": "none"}, "notes_on_the_results": {"notes": ["The plasma frequency is 3.27 eV along c, 2.84 along a and 2.33 along b, with a root mean square of 2.84. On their own k-mesh, these sums have 0.52 states per eV and atom at the Fermi level.", "The resistivity times λ is 13.3 × 10⁻¹⁶ Ω m² along c, 17.7 along a and 28.9 along b, with a harmonic mean of 18.1."]}, "run_times": {"this_property": ["r²SCAN single point with band energies, 3 runs (16 atoms, 210 k-points): from 12 s (bands at 80 k-points) to 38 s (bands at 320 k-points) on 16 vCPUs (AMD EPYC), summing to 68 s.", "BoltzTraP2, band interpolation and Boltzmann transport, 2 runs (16 atoms): 4 s (8 bands, 80 irreducible k-points) and 5 s (10 bands, 180 irreducible k-points) on 4 vCPUs (AMD EPYC).", "Together these used 19 vCPU-minutes."]}}